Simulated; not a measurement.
{"formula": "MgHfZn11", "space_group": "C2/m", "property": "optical response and colour of a metal", "method": {"name": "r²SCAN", "program": "dft", "known_error": "In our tests on 21 metals, its reflectance near 633 nm missed the measured one by 4 percentage points in the median, but by 19 to 28 in copper, TiN and AuAl₂, and in an earlier test by 38 in VN."}, "notes": ["The spectrum is that of independent particles, without local fields or spin–orbit coupling. The free electrons' damping isn't calculated, but taken as 0.1 eV. The transitions between bands are smeared by 0.1 eV, and their lifetimes, which would smooth peaks and dips, are left out.", "A reflectance is a flat surface's at normal incidence, and the colour is that of its mirror reflection in daylight. They and ε are means over polarisations. The film is free-standing and has that mean ε, and the sunlight is AM1.5G. The sphere is far smaller than the wavelength, and a value for a range is a mean over photon energy. The dip is the lowest clear local minimum from 390 to 750 nm, and its place is only rough.", "The lowest plasmon is taken as the first energy at which ε₁ rises through zero with an ε₂ under 2, or under 5 if that zero is sharp. The strongest peak of energy loss can lie far higher. Over 8 eV ε₁ often grazes zero, so the plasmon can be many eV wide, and another zero could have counted. Its energy hasn't been tested against measurement."], "values": {"unscreened_plasma_energy_of_free_electrons_eV": 5.11, "least_unscreened_plasma_energy_over_polarisations_eV": 4.68, "polarisation_of_plasmon_and_onset": "in the direction in which the crystal conducts best", "lowest_plasmon_eV": 12.85, "interband_onset_eV": null, "reflectance_percent": {"450 nm": 67, "550 nm": 65, "633 nm": 61, "650 nm": 61}, "permittivity_at_633_nm": {"ε1": 5.0, "ε2": 38}, "dip_in_reflectance": {"wavelength_nm": 720, "reflectance_percent": 59}, "interband_ε2": {"0.5 eV": 55, "0.75 eV": 44, "1 eV": 42, "1.25 eV": 35, "1.5 eV": 34, "2 eV": 38, "3 eV": 24, "5 eV": 4.6}, "colour_CIELAB": {"L*": 84, "a*": -2, "b*": -2, "C*": 3}, "sunlight_absorbed_by_an_opaque_piece_percent": 35, "daylight_through_a_10_nm_film_percent": 10, "width_of_hyperbolic_range_eV": 0.0, "absorption_of_a_small_sphere_in_water_um2_per_um3": {"400 to 700 nm": 7.9, "700 to 1350 nm": 3.8}, "mean_interband_ε2_from_800_to_2500_nm": 41}, "structure": {"cell": {"a": 5.257, "b": 12.021, "c": 6.683, "beta": 112.84}, "sites": [["Mg", "2a", 0, 0, 0], ["Hf", "2c", 0, 0, 0.5], ["Zn", "2b", 0, 0.5, 0], ["Zn", "4f", 0.25, 0.25, 0.5], ["Zn", "8j", 0.0992, 0.3936, 0.708], ["Zn", "8j", 0.1853, 0.1788, 0.8461]], "relaxed_in": "r²SCAN", "starting_structure": "a calculated one from the Alexandria database"}, "ground_state": {"method": "r²SCAN", "program": "dft", "energy_above_hull_meV_per_atom": 68, "magnetic_order": "none"}, "notes_on_the_results": {"notes": ["The free electrons' plasma energy is 5.11 eV (5.6 at 3° from a, 5.0 nearly perpendicular to the ab plane and 4.7 along b). The plasmon is given for light polarised in the direction in which the crystal conducts best. That polarisation's ε₁ first rises through zero at 1.45 eV, but with an ε₂ of 34 that is too damped to count as a plasmon. The lowest zero that is sharp, or has little loss, is the plasmon at 12.85 eV.", "For light polarised in the direction in which the crystal conducts best, the ε₂ of the transitions between bands is already over 1 at 0.3 eV, the lowest energy that is looked at, so no onset is given. A clear window, in which it stays under 1 just above the plasmon, is looked for only where the plasmon lies under 5 eV.", "At 633 nm, depending on the polarisation, the reflectance runs from 61 to 63%, a contrast of 2 points.", "The absorption of a small sphere of it in water has no strong, clear peak between 0.5 and 5 eV, but rises to 53 μm² per μm³ by 5 eV. The sphere's plasmon needs ε₁ near −3.5 and a small ε₂.", "From 1.06 eV to 1.49 eV, ε₁ is negative for one polarisation and positive for another, and that is the widest of several such stretches. But to count as hyperbolic it has to be larger in size than ε₂ in both, and no such range is 0.05 eV wide. Within that stretch it comes nearest at 1.18 eV, where ε is −5.2 + 38i along b and 4.4 + 33i nearly perpendicular to the ab plane."]}, "run_times": {"this_property": ["r²SCAN single point with independent-particle optics (13 atoms, 375 k-points, 151 bands, k·p interpolation between the k-points): 52 s on 16 vCPUs (AMD EPYC)."]}}